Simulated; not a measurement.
{"formula": "BaV2O5(SeO3)", "space_group": "Pnma", "property": "the gap and the moments in a hybrid functional", "method": {"name": "a hybrid functional, starting from the crystal as relaxed in r²SCAN", "program": "dft", "settings": {"hybrid": "B3LYP"}, "run_in": "B3LYP", "as_run": ["The DFT code calculated the crystal as relaxed in r²SCAN, with no atom moved, in B3LYP, which has 20% exact exchange at every range, with parameters fitted to molecules."], "in_general": "Bands and any moments are made self-consistent in the hybrid from the ground state's magnetic order, with atoms held and without spin–orbit coupling. The less a crystal screens, the more exact exchange it needs. In our tests against 125 nonmagnetic solids' measured gaps, HSE06 was mostly nearer where PBE0 gave under 5 eV, which averaged 0.5 too wide. PBE0 was nearer above. Beyond 6.5 eV both fell short. The DFT code gives the levels and the moments, and our own scripts find the band edges among them."}, "notes": ["The DFT code calculated the crystal as relaxed in r²SCAN, with no atom moved, in B3LYP, which has 20% exact exchange at every range, with parameters fitted to molecules."], "values": {"band_gap_by_B3LYP_in_eV": 3.55}, "structure": {"cell": {"a": 14.051, "b": 5.366, "c": 9.02}, "sites": [["Ba", "4c", 0.0784, 0.25, 0.199], ["V", "4c", 0.2868, 0.25, 0.4404], ["V", "4c", 0.3391, 0.25, 0.0313], ["Se", "4c", 0.1021, 0.25, 0.7798], ["O", "4c", 0.2754, 0.25, 0.1878], ["O", "4c", 0.3043, 0.25, 0.614], ["O", "4c", 0.451, 0.25, 0.079], ["O", "4c", 0.4851, 0.25, 0.7373], ["O", "8d", 0.112, 0.0041, 0.9061], ["O", "8d", 0.1932, 0.0133, 0.4226]], "relaxed_in": "r²SCAN", "starting_structure": "a measured one from the Crystallography Open Database"}, "notes_on_the_results": {"notes": ["Band gap (B3LYP): 3.55 eV, indirect, from the zone-boundary point k = (0, 0.5, 0.5) to Γ. The least direct gap is 3.62 eV, at Γ. r²SCAN's own gap is 2.13 eV, and its least direct gap is 2.20 eV. Here k is in the reciprocal axes of the conventional cell."]}, "run_times": {"this_calculation": ["B3LYP single point with band energies (48 atoms, 20 k-points, bands at 6 k-points): 62 s on 32 vCPUs (AMD EPYC)."]}}